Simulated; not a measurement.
{"title": "Cl₂ breaking its Cl–Cl bond, on bare tetragonal SrTiO₃(001), SrO-ended", "sort": "an etchant's dissociation", "process": "chemical etching, by neutral molecules or atoms in a vacuum, with no ions, light or solvent", "equation": "the surface + Cl₂(g) → Cl (on 1 O and 2 Sr) + Cl (on 2 Sr)", "notation": "A star marks an atom that is bound to the rest of the solid, a dot a dangling bond, and (g) one molecule or atom in the gas.", "surface": "bare tetragonal SrTiO₃(001), SrO-ended.", "molecules": ["Cl₂, chlorine"], "series": [{"series": "A molecule breaks one of its bonds on a bare surface (the surface: bare tetragonal SrTiO₃(001), SrO-ended)", "what_changes": "the etchant", "here": "Cl₂"}, {"series": "A molecule breaks one of its bonds on a bare surface (the etchant: Cl₂)", "what_changes": "the surface and its site", "here": "bare tetragonal SrTiO₃(001), SrO-ended"}], "method": {"slab": "The slab was cut from the bulk crystal, with 5 planes, of which the lowest 2 are held. Its back is bare and relaxed. For this record DFT relaxed all but the 40 held atoms of the slab's 96 (Sr₂₄Ti₁₆O₅₆), in a periodic cell of 11.00 by 11.00 Å at 90° (1.21 nm²) that is 25 Å high.", "dft": "Plane-wave PAW DFT, with a cutoff of 540 eV (around which the plane waves fade out), a 2×2 mesh of k-points shifted from Γ by 0.5 and 0.5 of a step, Gaussian smearing of 0.01 eV and a dipole correction. Each gas is one molecule in a box, at the same cutoff. Structures were converged on r²SCAN+rVV10's own forces, to 0.03 eV/Å unless a doubt says otherwise, by our optimiser, in which a learned potential only chooses the next point. Each energy is then a single point with a search for lower electronic states, magnetic ones included. The values in HSE06-D3(BJ), rev-vdW-DF2, RPBE and ωB97M-V are such single points on r²SCAN+rVV10's structures, and not those methods' own minima or saddles. RPBE has no dispersion term, so can put a state that dispersion binds, as it does a large adsorbed molecule, far too high.", "search": "Paths were searched with the potential PET-MAD (PET-MAD-S 1.6, learned from r²SCAN without spin), with D3(BJ) added. From 1 choice of reacting atoms it relaxed 80 poses with the bonds half made, tried to climb from 7 of them to saddles, and drove the bonds from 10 other starts, and found 10 paths, repeats included. One of the lowest paths was then tried in DFT. A lower path, or another reaction altogether, may exist. Any barrier between the gas and the path's start wasn't searched for in DFT. Beside those counts, a second search from 26 new starts, with another learned potential, offered DFT no further path. The lowest product was sought from poses of the whole gas, and then by 623 relaxations in another learned potential, with the fragments set down at random sites or as in like cases' products. DFT relaxed 2 of the forms that those searches gave. The times that are listed leave out those searches' runs on the potentials.", "zero_point_terms": "They are harmonic, from the vibrations of 9 atoms at and around the reacting bonds, with all the others held."}, "known_errors": ["This sort of step hasn't been checked against measurements. Where 17 saddles from the same search were set against experiments, mostly for small molecules on silicon and metals, r²SCAN+rVV10's energy from the gas was off by 0.38 eV on average (70% of their mean size), and too low in 16.", "In a random 44 steps with a whole barrier, a harder search from another seed moved that by a mean 0.04 eV (3%), and lowered no highest saddle by over 0.05 eV, but in two it found only a barrier 0.3 or 0.5 eV (5 or 48%) higher. Of eight with a partial or stray path, it lowered one by 1.05 eV (75% of those barriers' mean). Of 11 with no barrier, it gave a saddle in one. ", "Energies are electronic ones, extrapolated to no smearing, with no zero-point, thermal or entropy terms and no spin–orbit coupling. They hold for this slab and coverage, and the slab's size wasn't varied for this case."], "doubts": ["This slab is the plain cut of the crystal's low-temperature form, and leaves out any reconstruction of the real face."], "reacting_bonds": {"mechanism_searched": "One Cl–Cl bond parts. The halves were drawn towards open atoms of the surface, but are free to end anywhere, or to part further.", "site_and_mechanism": "with Cl drawn to Sr and Cl to O", "bonds_to_break": ["Cl97–Cl98"], "pairs_that_the_search_drew_together": ["Sr81–Cl97", "O89–Cl98"]}, "outcome": "No barrier was found along this path. DFT followed it downhill to the reacted state. It starts 0.11 eV below the reactants apart, with the gas's nearest atom 4.4 Å from one of the surface's.", "values": [{"quantity": "barrier from the path's start to its end", "definition": "No saddle was found, in r²SCAN+rVV10. The other methods didn't test that.", "eV": {"r²SCAN+rVV10": 0.0}}, {"quantity": "reaction energy", "definition": "The energy of the path's end less that of the reactants apart. It's negative where the step releases energy. The product is the minimum in which this path ends, and may not be the lowest.", "eV": {"r²SCAN+rVV10": -2.2, "HSE06-D3(BJ)": -2.29, "rev-vdW-DF2": -1.97, "RPBE": -1.71, "ωB97M-V": -2.13}, "agreement": "The slab's 4 methods with dispersion agree on the sign, and span 0.32 eV, or 15% of r²SCAN+rVV10's value. RPBE, without dispersion, has the same sign as r²SCAN+rVV10.", "zero_point_term_to_add_eV": {"r²SCAN+rVV10": 0.02}}], "states": {"about": "All of these are r²SCAN+rVV10's, unless a key names another method. An atom's number is its place in the cell, and a bonded neighbour is any atom within about 1.3 times the sum of the covalent radii, which at a saddle can be a mere contact. Energies count from the surface before the step, with any arriving gas far away. A slab's gap and edges are those of the whole thin slab at its k-points, surface states and underside included, so they aren't the material's own. Those points omit Γ, so they can overstate even the slab's gap, and serve only to compare states. Where a molecule has no bound empty level, its LUMO is a state of its box. The dipole is the whole cell's, and is positive where its positive end is on top.", "in_order": [{"state": "the surface before the step", "is": "a minimum", "bonded_neighbours_Å": {"Sr81": "8 O at 2.56 to 2.76", "O89": "Ti57 1.92, Sr83 2.75, Sr86 2.76, Sr85 2.76, Sr81 2.76"}, "bader_charges_e": {"Sr81": 1.61, "O89": -1.39}, "gap_eV": {"r²SCAN+rVV10": 2.74, "HSE06-D3(BJ)": 3.88}, "band_edges_from_the_vacuum_eV": {"r²SCAN+rVV10": {"highest_filled": -4.13, "lowest_empty": -1.4}, "HSE06-D3(BJ)": {"highest_filled": -4.77, "lowest_empty": -0.89}}, "dipole_e_Å": 0.0}, {"state": "the arriving gas", "is": "a molecule of Cl₂", "lengths_Å": {"Cl97–Cl98": 1.99}, "bonded_neighbours_Å": {"Cl97": "Cl98 1.99", "Cl98": "Cl97 1.99"}, "bader_charges_e": {"Cl97": 0.0, "Cl98": 0.0}, "homo_lumo_gap_eV": {"r²SCAN+rVV10": 3.47, "HSE06-D3(BJ)": 4.75}}, {"state": "the path's start", "is": "no minimum, but the point from which DFT's free relaxation began, as the potential's search placed it", "energy_eV": -0.11, "lengths_Å": {"Cl97–Cl98": 2.0, "Sr81–Cl97": 5.76, "O89–Cl98": 4.54}}, {"state": "the path's end", "is": "a minimum", "energy_eV": -2.2, "lengths_Å": {"Cl97–Cl98": 3.97, "Sr81–Cl97": 5.09, "O89–Cl98": 3.84}, "bonded_neighbours_Å": {"Sr81": "O69 2.53, O66 2.56, O93 2.60, O89 2.64, O74 2.68, O77 2.70, O91 2.82, Cl98 3.13", "O89": "Ti57 1.83, Sr85 2.52, Sr81 2.64, Sr83 2.81, Sr86 3.02", "Cl97": "Sr83 2.94, Sr86 2.94", "Cl98": "O94 1.70, Sr86 3.07, Sr81 3.13"}, "bader_charges_e": {"Sr81": 1.61, "O89": -1.29, "Cl97": -0.85, "Cl98": 0.02, "sum over the atoms from the gas": -0.83}, "gap_eV": {"r²SCAN+rVV10": 2.53, "HSE06-D3(BJ)": 3.79}, "dipole_e_Å": -0.96, "other_bonds_since_the_reactants": "Sr81–Cl98, Sr83–Cl97, Sr86–Cl97, Sr86–Cl98 and O94–Cl98 formed, and Ti62–O94 and Sr86–O94 parted"}]}, "structures": {"about": "Positions in Å of the reacting groups and the atoms that hold them, with the vacuum along +z. The minima and saddles are r²SCAN+rVV10's. The slab is periodic in its plane, so two bonded atoms may be printed a cell apart.", "the path's start": "Ti57 11.00 0.00 11.92; Sr81 13.76 0.00 13.66; Sr83 8.26 0.00 13.65; Sr85 11.01 2.76 13.65; Sr86 11.00 -2.74 13.66; O89 10.99 0.00 13.83; O94 13.75 -2.75 13.85; Cl97 11.65 0.05 19.01; Cl98 12.69 -1.22 17.86", "the path's end": "Ti57 11.00 0.01 11.97; Sr81 13.72 0.15 13.69; Sr83 8.28 0.06 13.86; Sr85 10.97 2.79 13.67; Sr86 10.72 -2.72 13.88; O89 11.08 0.27 13.78; O94 14.09 -3.06 14.21; Cl97 9.51 -1.30 16.15; Cl98 13.28 -2.35 15.52"}, "run_times": ["search for the step's paths with the learned potential PET-MAD and D3(BJ) (98 atoms): 1,150 s on 16 vCPUs (AMD EPYC).", "starts for a second search with the learned potential PET-MAD and D3(BJ) (98 atoms): 376 s on 8 vCPUs (AMD EPYC).", "searches for saddles and their ends with a learned potential, and not DFT (98 atoms): 10 s on one shared H100.", "r²SCAN+rVV10 relaxation, with the learned potential PET-MAD choosing the steps, 3 runs (96 to 98 atoms): 78 to 525 s each on 16 vCPUs (AMD EPYC 9755, Intel Xeon 6975P-C).", "r²SCAN+rVV10 single point, with a search for lower electronic states, 5 runs (96 to 98 atoms): 191 to 699 s each on 16 vCPUs (AMD EPYC, AMD EPYC 9755, Intel Xeon).", "r²SCAN+rVV10 relaxation of a molecule in the DFT code, with the learned potential PET-MAD choosing the steps (2 atoms): 11 s on 8 vCPUs (AMD EPYC).", "r²SCAN+rVV10 single point of a molecule in the DFT code, with a search for lower electronic states (2 atoms): 11 s on 8 vCPUs (AMD EPYC).", "r²SCAN+rVV10 search for saddles and their ends in the DFT code, with the learned potential PET-MAD choosing the steps (98 atoms): 408 s on 16 vCPUs (AMD EPYC).", "rev-vdW-DF2 single point, with a search for lower electronic states, 3 runs (96 to 98 atoms): 92 to 203 s each on 16 vCPUs (AMD EPYC, AMD EPYC 9755, Intel Xeon).", "RPBE single point, with a search for lower electronic states, 3 runs (96 to 98 atoms): 101 to 302 s each on 16 vCPUs (AMD EPYC, AMD EPYC 9755, Intel Xeon).", "HSE06-D3(BJ) single point, with a search for lower electronic states (98 atoms): 29 s on one H100.", "ωB97M-V single point, with a search for lower electronic states, 3 runs (96 to 98 atoms): 85 to 98 s each on one H100.", "rev-vdW-DF2 single point of a molecule in the DFT code, with a search for lower electronic states (2 atoms): 10 s on 8 vCPUs (AMD EPYC).", "RPBE single point of a molecule in the DFT code, with a search for lower electronic states (2 atoms): 5 s on 8 vCPUs (AMD EPYC).", "HSE06-D3(BJ) single point of a molecule in the DFT code, with a search for lower electronic states (2 atoms): 11 s on 8 vCPUs (AMD EPYC).", "ωB97M-V single point of a molecule in the DFT code, with a search for lower electronic states (2 atoms): 27 s on 8 vCPUs (AMD EPYC).", "HSE06-D3(BJ) single point, with a search for lower electronic states, 2 runs (96 to 98 atoms): 1,040 to 1,663 s each on 16 vCPUs (AMD EPYC, Intel Xeon).", "a run of the DFT code that needed more memory, 2 runs (96 to 98 atoms): 3,281 to 5,111 s each on 16 vCPUs (AMD EPYC, Intel Xeon).", "r²SCAN+rVV10 force constants by finite differences in the DFT code, 2 runs (96 to 98 atoms): 1,111 to 1,208 s each on 16 vCPUs (AMD EPYC 9755, Intel Xeon 6975P-C).", "r²SCAN+rVV10 force constants by finite differences in the DFT code (2 atoms): 37 s on 8 vCPUs (AMD EPYC)."]}